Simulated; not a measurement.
{"formula": "BaGa2GeO6", "space_group": "C2/c", "property": "refractive index and optical absorption", "method": {"name": "r²SCAN by independent particles, moved to HSE06's gap, without excitons, local fields, phonons or spin–orbit coupling", "program": "dft", "known_error": "In our tests on 54 crystals with direct gaps over 1.2 eV, it missed the refractive index measured below the gap by 3% on average, while Abbe numbers were about a quarter too high, and absorption near the edge was often only half the measured."}, "notes": ["The remaining notes are on the crystal's structure and ground state.", "The gap in r²SCAN is typically 20 to 30% too narrow, by our tests."], "structure": {"cell": {"a": 11.437, "b": 9.546, "c": 6.595, "beta": 122.06}, "sites": [["Ba", "4e", 0, 0.1972, 0.25], ["Ga", "8f", 0.2046, 0.4414, 0.1339], ["Ge", "4e", 0, 0.8153, 0.25], ["O", "8f", 0.104, 0.0813, 0.6888], ["O", "8f", 0.1092, 0.2759, 0.0106], ["O", "8f", 0.1722, 0.445, 0.3846]], "relaxed_in": "r²SCAN", "starting_structure": "a calculated one from the Alexandria database"}, "values": {"refractive_index_at_long_wavelengths": 1.73, "electronic_permittivity": 3.01, "refractive_index_at_589_nm": 1.76, "refractive_index_at_589_nm_by_polarisation": {"perpendicular to the bc plane": 1.73, "along b": 1.73, "along c": 1.82}, "birefringence_at_long_wavelengths": 0.085, "birefringence_at_589_nm": 0.09, "abbe_number": 41, "onset_of_direct_absorption_at_1_per_μm_eV": 4.52, "onset_above_band_gap_eV": 0.2, "onset_of_direct_absorption_at_10_per_μm_eV": 5.54, "direct_absorption_at_589_nm_per_μm": 0, "efficiency_of_an_ideal_solar_cell_0.5_μm_thick_by_direct_absorption_percent": 0.0}, "ground_state": {"method": "r²SCAN", "program": "dft", "energy_above_hull_meV_per_atom": 102, "magnetic_order": "none"}, "notes_on_the_results": {"notes": ["Every transition is moved up by 1.17 eV, which makes the least direct gap 4.37 eV, as in HSE06. The band gap in HSE06 is 4.32 eV, and without phonons nothing is absorbed between the two.", "The transition across r²SCAN's least direct gap, at Γ, is forbidden or nearly so: its Kane energy 2|p|²/m is under 0.01 eV. The first transition at that point whose mean Kane energy is 1 eV or more lies 0.04 eV higher.", "Some polarisation reaches 1 per μm at 4.43 eV, and at 4.83 eV all of them do, a spread of 0.40 eV. The first polarisation lies nearly perpendicular to the bc plane and the last at 6° from c, 87° apart.", "Up to 11 eV, the mean ε₂, smoothed by 0.1 eV, has peaks of 1.5 at 6.9 eV and 2.9 at 10.6 eV.", "The onsets share the error of HSE06's gap. In our tests on crystals other than halides to which it gave 4 to 6 eV, HSE06 missed 14 measured band gaps by 0.4 eV on average, nearly always too narrow, and 28 edges of absorption by as much, either way."]}, "run_times": {"this_property": ["HSE06 single point with band energies (20 atoms, 18 k-points, bands at 4 k-points): 19 s on 16 vCPUs (AMD EPYC).", "r²SCAN single point with independent-particle optics (20 atoms, 75 k-points, 160 bands, k·p interpolation between the k-points): 58 s on 4 vCPUs (AMD EPYC).", "r²SCAN single point with independent-particle optics (20 atoms, 75 k-points, 1 k-point for the optics, 43 empty bands): 28 s on 4 vCPUs (AMD EPYC).", "Together these used 11 vCPU-minutes."]}}